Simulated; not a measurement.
{"formula": "RaSm2Mn2O7", "space_group": "I4/mmm", "property": "band gap", "method": {"name": "HSE06, without phonons or spin–orbit coupling", "program": "our DFT code"}, "notes": ["HSE06 exaggerates a metal's splitting of the spins, and can make a half-metal of one that really has no such gap, or no moments.", "The calculation keeps the crystal's symmetry, so it could miss a gap that needs orbitals or charges to order, or atoms to pair.", "The remaining notes are on the crystal's structure and ground state.", "Nearly all the compounds of Ra from which the hull is built are copies of like elements' compounds, so a missing competing phase is likelier than usual.", "Sm is calculated as trivalent, with its 4f electrons held in the core, so their moment and levels are left out. Its PAW file is pslibrary's, regenerated with an added f projector that was set by agreement with VASP.", "VASP's runs for spin–orbit coupling didn't start from the ground state's filling of the orbitals, and with a U they may have ended in others.", "The ground state's values with spin–orbit coupling are our DFT code's without it, plus the changes that VASP finds in r²SCAN+U, since our DFT code can't add it with our PAW files that hold 4f electrons in the core.", "r²SCAN+U can choose the wrong magnetic order, or give one to a crystal that really has none."], "caution": "Some of these results are doubtful; see the notes after them.", "values": {"band_gap_eV": 0.0, "gap_of_one_spin_eV": 4.2, "sizes_of_the_largest_moments_within_atomic_spheres_μB": {"Mn": 3.5}}, "structure": {"cell": {"a": 3.928, "c": 20.384}, "sites": [["Ra", "2a", 0, 0, 0], ["Sm", "4e", 0, 0, 0.1828], ["Mn", "4e", 0, 0, 0.3973], ["O", "2b", 0, 0, 0.5], ["O", "4e", 0, 0, 0.2924], ["O", "8g", 0, 0.5, 0.1115]], "relaxed_in": "r²SCAN+U (U = 1.7 eV on Mn)", "starting_structure": "a guess, made by putting other elements into another crystal's structure, with its cell estimated from like compounds, by learned potentials and a fit to DFT's volumes"}, "ground_state": {"method": "r²SCAN+U", "program": "our DFT code", "energy_above_hull_meV_per_atom": 28, "band_gap_eV": 0.0, "band_gap_with_spin_orbit_eV": 0.0, "magnetic_order_without_4f_moments": "ferromagnetic", "kind_of_order_is_decided_in_this_method": false}, "notes_on_the_results": {"notes": ["It is a half-metal in HSE06: the minority spin has a gap of 4.20 eV, with the Fermi level about 1.9 eV above the gap's lower edge.", "In r²SCAN+U it is a half-metal too.", "The remaining notes are on the crystal's structure and ground state.", "The magnetic order is undecided, since the lowest states are too close to rank with confidence.", "The Mn ions lie on a symmetry axis and, by a rough count from the net moment, may have their d level partly filled, and no run started from a Jahn–Teller distortion that alternates from ion to ion. So r²SCAN+U could have missed a gap that needs such a distortion, or an order of the orbitals or charges.", "The crystal comes out as a metal with its U, which suits insulators: a U favours moments, and an order of charges or orbitals that would open a gap can be missed."], "on_the_method": {"known_error": "In our tests HSE06 and r²SCAN disagreed on which magnets are half-metals, as on Co₂MnSi and Co₂FeSi, and we have no test of one spin's gap against measurement."}}, "run_times": {"this_property": ["Our DFT code, HSE06 single point with band energies, 2 runs (12 atoms, 147 k-points, bands at 7 k-points, spin-polarised): 8.4 to 8.6 min each on 32 vCPUs.", "Our DFT code, PBEsol+U single point, 6 runs (12 atoms, 25 k-points, spin-polarised): 4 to 7 s each on 4 vCPUs (AMD EPYC), summing to 32 s.", "Our DFT code, PBEsol+U search for the lowest filling of the orbitals (12 atoms, 25 k-points, spin-polarised, light settings): 13 s on 4 vCPUs (AMD EPYC).", "Together these used 9.1 vCPU-hours."]}}